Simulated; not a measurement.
{"formula": "Zn3P6N12Cl", "space_group": "R3m", "property": "magnetic ground state among collinear orders", "method": {"name": "r²SCAN", "program": "dft", "known_error": "On metals with no moment on V to Ni or in an f shell in our tests, it told rightly whether a magnet has a net moment or is an antiferromagnet in 4 of 7, gave moments to 7 of 18 that have no magnetic order, and made weak magnets' moments several times too large. Its competing phases and elements may have used any of our builds. Put on one zero, their energies agreed within 0.13 meV per atom in nine of ten, but about one magnetic run in fifty ended in another state."}, "notes": ["The moments are spins alone, and a site's is that within a sphere whose radius is about 0.4 of its atom's shortest bond.", "A label such as N1 counts that element's sites, in the structure's order."], "caution": "Some of these results are doubtful; see the notes after them.", "values": {"magnetic_order": "ferromagnetic", "kind_of_order_is_decided_in_this_method": false, "net_moment_μB_per_formula_unit": 1.0, "magnetisation_T": 0.042, "site_moments_μB": {"N1": 0.09, "N2": 0.05, "N3": 0.05}, "spin_polarisation_at_fermi_level_percent": -95, "whole_band_gap_of_the_insulating_spin_eV": 4.52, "list_of_orders": [{"order": "parallel spins", "energy_meV_per_magnetic_atom": 0}, {"order": "no moments", "energy_meV_per_magnetic_atom": 2.8}]}, "structure": {"cell": {"a": 11.624, "c": 7.158}, "sites": [["Zn", "9b", 0.1196, 0.8804, 0], ["P", "18c", 0.0012, 0.2482, 0.6209], ["N", "9b", 0.0922, 0.9078, 0.5866], ["N", "9b", 0.183, 0.817, 0.2121], ["N", "18c", 0.0018, 0.2781, 0.8455], ["Cl", "3a", 0, 0, 0.0783]], "relaxed_in": "r²SCAN", "starting_structure": "a calculated one from the Materials Project"}, "ground_state": {"method": "r²SCAN", "program": "dft", "energy_above_hull_meV_per_atom": 40}, "notes_on_the_results": {"notes": ["By their coarse meshes of k-points, the list's energies can be several meV off.", "The polarisation is averaged over about 0.1 eV, and is negative since it favours the minority spin.", "The magnetic order is undecided, since the lowest states are too close to rank with confidence. One of them has no moments, and the values are for another. DFT often gives a metal weak moments that the real one lacks, so this one's may not be real.", "No state is clearly lower than this one, of those found from seven collinear starts. The list's distances and energies, per N, are from rougher runs with fewer k-points, on the structure relaxed from parallel spins. With the two compared states relaxed and with the full k-points, the best other state lies 2.7 meV per N higher. One rougher run, whose opposed spins are slight within the atomic spheres, ended 1.5 meV per N above parallel spins, and isn't counted among the other states.", "The ground state's Fermi level lies about 0.2 eV below a gap of about 4.2 eV, with 1 hole between them for every 22 atoms. A functional without exact exchange, or a high symmetry, can spread out a carrier that the real crystal traps. It is a half-metal, with its gap in the majority spin. The polarisation's average reaches an edge of that gap, so the polarisation isn't a half-metal's 100% in the other spin, and the crystal may only be near one."]}}